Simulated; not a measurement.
{"formula": "La7SbAs5", "space_group": "Cmcm", "property": "Bader charges", "method": {"name": "r²SCAN+rVV10, with Bader's analysis of the density", "program": "our DFT code", "known_error": "In our tests on over 100 crystals, our DFT code's and VASP's mean charges of an element differed by 0.01 e in the median, and by about 0.3 e at most, in perchlorates, where our DFT code's match a calculation with all the electrons."}, "notes": ["Sites are numbered by element in the order of the structure's list, and are given only where an element's atoms differ by 0.05 e or more.", "A Bader charge is not an oxidation state: in a salt it's usually smaller, and in an alloy it also counts how the atoms share the space.", "Our own script averages the atoms' charges, and gives any maximum of the density on a bond between two like atoms of a non-metal or metalloid to those atoms.", "Electrons between the atoms, as in an electride, count as an atom's unless the density has a maximum there.", "The values leave out spin–orbit coupling.", "The remaining notes are on the crystal's structure and ground state.", "r²SCAN+rVV10 can give a metal moments that are too large, or that the real one lacks, and can choose the wrong order."], "caution": "The crystal's structure or ground state is in some doubt; see the notes after the results.", "structure": {"cell": {"a": 4.378, "b": 14.36, "c": 25.738}, "sites": [["La", "4c", 0, 0.4652, 0.25], ["La", "8f", 0, 0.0896, 0.6053], ["La", "8f", 0, 0.1789, 0.1745], ["La", "8f", 0, 0.3632, 0.5348], ["Sb", "4c", 0, 0.7995, 0.25], ["As", "4a", 0, 0, 0], ["As", "8f", 0, 0.2731, 0.0734], ["As", "8f", 0, 0.4546, 0.6438]], "relaxed_in": "r²SCAN+rVV10", "starting_structure": "a calculated one from the Alexandria database"}, "values": {"mean_charges_e": {"La": 1.51, "Sb": -1.77, "As": -1.75}, "charges_of_unlike_sites_e": {"La1": 1.36, "La2": 1.59, "La3": 1.39, "La4": 1.62, "As1": -1.72, "As2": -1.75, "As3": -1.77}, "mean_basin_volumes_Å3": {"La": 25.5, "Sb": 48.4, "As": 35.5}}, "ground_state": {"method": "r²SCAN+rVV10", "program": "our DFT code", "energy_above_hull_meV_per_atom": 5, "magnetic_order": "ferromagnetic", "kind_of_order_is_decided_in_this_method": false}, "notes_on_the_results": {"notes": ["The remaining notes are on the crystal's structure and ground state.", "The magnetic order is undecided, since a rougher run with opposed spins, which are slight within the atomic spheres, ended near or below parallel spins and wasn't followed up."]}, "run_times": {"this_property": ["Our DFT code, r²SCAN+rVV10 single point with Bader charges, 2 runs (26 atoms, 160 k-points, spin-polarised): 4.6 to 12 min each on 16 vCPUs (Intel Xeon)."]}}